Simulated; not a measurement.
{"formula": "FeNi12As3", "space_group": "P4/mmm", "property": "magnetocrystalline anisotropy and orbital moments", "method": {"name": "r²SCAN with spin–orbit coupling, in the projected form, by second variation, summed by tetrahedra", "program": "dft", "known_error": "On 20 ferromagnetic metals in our tests, given their measured structures and orders, it had the measured easy direction for 16 and the anisotropy constant within a factor of two for 10, but another order can reverse its sign. r²SCAN has no unique form for spins that can tilt. On 60 random magnets with small cells, in the DFT code but with smearing, older PAW data and coarser k-meshes, the spin–orbit part in its multicollinear form, which we trust less, differed from the projected form's by a median of 21%, and had the other sign for 6. In the projected form, second variation came within 10% of self-consistent runs for 56 of the 58 of those that had both."}, "notes": ["These values belong to the calculated collinear order, which may well not be the real one, and another order would have others.", "The anisotropy is for 0 K, and includes the dipolar energy. We haven't tested the orbital moments against measurements.", "An element's sites are numbered as they come in the structure.", "The remaining notes are on the crystal's structure and ground state.", "r²SCAN puts the magnetic metals Cr, Fe and Co too low in energy beside many of their compounds, so one that has been made can seem unstable, most of all where that element is among its competing phases.", "r²SCAN can give a metal moments that are too large, or that the real one lacks, and can choose the wrong order."], "caution": "The crystal's structure or ground state is in some doubt; see the notes after the results.", "values": {"anisotropy_constant_MJ_per_m3": -0.45, "anisotropy_energy_meV_per_magnetic_atom": -0.083, "easy_plane_at_right_angles_to": "c", "direction_is_clear_of_the_k_point_error": true, "field_that_turns_it_out_of_the_plane_T": 1.9, "spin_magnetisation_T": 0.61, "orbital_moments_μB": {"spins along c": {"Fe": 0.051, "Ni1": 0.043, "Ni2": 0.016, "Ni3": 0.016, "Ni4": 0.039, "Ni5": 0.038, "As1": 0.002}, "spins along a": {"Fe": 0.049, "Ni1": 0.048, "Ni2": 0.034, "Ni3": 0.033, "Ni4": 0.036, "Ni5": 0.029, "As1": 0.002}}}, "structure": {"cell": {"a": 3.544, "c": 14.23}, "sites": [["Fe", "1a", 0, 0, 0], ["Ni", "1c", 0.5, 0.5, 0], ["Ni", "1d", 0.5, 0.5, 0.5], ["Ni", "2h", 0.5, 0.5, 0.2497], ["Ni", "4i", 0, 0.5, 0.122], ["Ni", "4i", 0, 0.5, 0.3744], ["As", "1b", 0, 0, 0.5], ["As", "2g", 0, 0, 0.2478]], "relaxed_in": "r²SCAN", "starting_structure": "a calculated one from the Alexandria database"}, "ground_state": {"method": "r²SCAN", "program": "dft", "energy_above_hull_meV_per_atom": 59, "magnetic_order": "ferromagnetic", "kind_of_order_is_decided_in_this_method": false}, "notes_on_the_results": {"notes": ["Spin–orbit coupling is added to the collinear state by second variation. In r²SCAN the spin moments within atomic spheres are Fe 3.25, Ni1 0.84, Ni2 0.38, Ni3 0.43, Ni4 0.65, Ni5 0.43, As1 0.05, As2 0.06 μB. The magnetic atoms are taken to be those of Fe, Ni1 and Ni4.", "The spins lie in the plane at right angles to c. Along c they cost 0.083 meV per magnetic atom more, so K = −0.45 MJ/m³, to within about 0.16 from the k-points and how they are summed.", "In meV per magnetic atom, the energy along a less that along c is made of −0.0073 from spin–orbit coupling in second variation with smearing, −0.0602 from removing the smearing and −0.0158 from the dipolar fields between the atoms (without a sample's shape). Half the change in each element's spin–orbit energy is Fe +0.0001, Ni −0.0085, As +0.0028. That splits what two elements cause together equally between them, and would add up to the first part if second order were exact. The shares leave out what removing the smearing adds, so they are at best a rough guide to which element causes the anisotropy.", "Orbital moments are means over a site's atoms, projected on orthogonalised (Löwdin) atomic orbitals, in second variation, and positive where parallel to the atom's spin.", "As a magnet it has no easy axis, and so no magnetic hardness.", "The dipolar part is summed over the spin density of the run without spin–orbit coupling. It leaves out each atom's field on itself, taking an atom to be all the points that lie nearest to it.", "In its projected form, r²SCAN sees the spin density only along the direction that is being tested, so a tilt of the spins away from that direction has no exchange field.", "The finest k-mesh has 9,801 points. The directions' energies are summed on it by tetrahedra, which have no smearing but converge more slowly with the k-mesh. The density, the spin and orbital moments and the elements' shares have a Gaussian smearing of 0.1 eV. The PAW data and the cutoff, of 561 eV, are the defaults of the DFT code.", "The remaining notes are on the crystal's structure and ground state.", "The magnetic order is undecided, since the lowest states are too close to rank with confidence."]}, "run_times": {"this_property": ["r²SCAN single point (16 atoms, 363 k-points, spin-polarised): 36 s on 8 vCPUs (Intel Xeon).", "NumPy and SciPy, dipolar sum over the spin density: 7 s on 8 vCPUs (Intel Xeon).", "r²SCAN single point with force-theorem magnetic anisotropy, continued from the converged state, 2 runs (16 atoms, 363 k-points, spin-polarised): 6.9 min (2,904-point k-mesh for the non-self-consistent bands) and 14 min (9,801-point k-mesh for the non-self-consistent bands) on 8 vCPUs (Intel Xeon).", "Together these used 2.9 vCPU-hours."]}}